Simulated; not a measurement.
{"formula": "Fr2CuI4", "space_group": "P2_1/m", "property": "Bader charges", "method": {"name": "r²SCAN+rVV10, with Bader's analysis of the density", "program": "our DFT code", "known_error": "In our tests on over 100 crystals, our DFT code's and VASP's mean charges of an element differed by 0.01 e in the median, and by about 0.3 e at most, in perchlorates, where our DFT code's match a calculation with all the electrons."}, "notes": ["Sites are numbered by element in the order of the structure's list, and are given only where an element's atoms differ by 0.05 e or more.", "A Bader charge is not an oxidation state: in a salt it's usually smaller, and in an alloy it also counts how the atoms share the space.", "Our own script averages the atoms' charges, and gives any maximum of the density on a bond between two like atoms of a non-metal or metalloid to those atoms.", "The values leave out spin–orbit coupling.", "The remaining notes are on the crystal's structure and ground state.", "Nearly all the compounds of Fr from which the hull is built are copies of like elements' compounds, so a missing competing phase is likelier than usual.", "r²SCAN binds monovalent Cu in halides too weakly against divalent Cu and the metal, by 0.3 to 0.5 eV for each Cu atom in our tests against measurement. So it makes the real CuCl, CuBr and CuI unstable, and halides with less Cu too stable.", "The ground state's band edges weren't searched for again with spin–orbit coupling, so its gap with that may be too wide. The ground state's two gaps alone don't show whether spin–orbit coupling has inverted the bands.", "With spin–orbit coupling a gap in r²SCAN+rVV10 is usually too narrow, unless the bands are inverted, so it needn't be nearer the real one than the gap without.", "r²SCAN+rVV10 can choose the wrong magnetic order, or give one to a crystal that really has none."], "caution": "The crystal's structure or ground state is in some doubt; see the notes after the results.", "values": {"mean_charges_e": {"Fr": 0.82, "Cu": 0.49, "I": -0.53}, "charges_of_unlike_sites_e": {"I1": -0.65, "I2": -0.62, "I3": -0.43}, "mean_basin_volumes_Å3": {"Fr": 43.7, "Cu": 15.9, "I": 50.9}}, "structure": {"cell": {"a": 7.768, "b": 7.522, "c": 11.128, "beta": 109.26}, "sites": [["Fr", "2e", 0.1417, 0.25, 0.3872], ["Fr", "2e", 0.3048, 0.25, 0.9714], ["Cu", "2e", 0.678, 0.25, 0.7738], ["I", "2e", 0.8335, 0.25, 0.0228], ["I", "2e", 0.915, 0.25, 0.6558], ["I", "4f", 0.4511, 0.5058, 0.6999]], "relaxed_in": "r²SCAN+rVV10", "starting_structure": "a guess, made by putting other elements into another crystal's structure, with its cell estimated from like compounds, by learned potentials and a fit to DFT's volumes"}, "ground_state": {"method": "r²SCAN+rVV10", "program": "our DFT code", "energy_above_hull_meV_per_atom": 11, "magnetic_order": "antiferromagnetic"}, "notes_on_the_results": {"notes": ["The remaining notes are on the crystal's structure and ground state.", "Against the structure on which the magnetic orders were first compared, the lowest one's relaxation strains the crystal by up to 1.1%.", "In r²SCAN+rVV10, a gap as narrow as this crystal's is often half the real one, or less."]}, "run_times": {"this_property": ["Our DFT code, r²SCAN+rVV10 single point with Bader charges (28 atoms, 105 k-points, spin-polarised): 5.1 min on 32 vCPUs (Intel Xeon)."]}}